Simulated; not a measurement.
{"material": "amorphous SiO₂/largely crystalline HfO₂ with an oxide layer of 50% Dy and 50% La", "family": "dipole layers between amorphous silica and largely crystalline hafnia", "design": {"dopant": "La", "codopant": "Dy", "share": 50}, "added_cations_1e14_per_cm2": {"Dy": 3.63, "La": 3.63}, "method": "Learned potentials made this structure. NEP89 quenched the two films, and PET-MAD relaxed them, and then, with every mass set to 25 u, melted the middle of the stack at 5000 K, held it at 3200 K for 4.5 ps, cooled it to 1400 K in 9 ps and then to 100 K, and relaxed it. r²SCAN in our DFT code at 500 eV (PAW, Γ point, dipole correction) then relaxed it for up to 12 steps, towards 0.12 eV/Å. Atoms tagged 0 stayed where the potentials put them, and those tagged 2 moved as one body. The undoped stacks' and crystalline oxides' values were calculated beforehand in our DFT code, with the same PAW files. A threshold shift is the vacuum step of a blank, which is the same stack with a layer of HfO₂, less this stack's. The learned potential is poor for open 4f shells, so it melted Y in place of Dy, and only the DFT relaxation tells the two apart. There Dy is trivalent, with its 4f electrons held in the core, so their levels are left out of the gap.", "check_against_measurements": "This method missed its check: for six elements, differences between mean shifts were 0.32 V off, where 0.25 was allowed and predicting no change gives 0.44. That supports a large change's direction, and not its size. The other quantities are unchecked. Measured with Dy alone, in other stacks: about −0.25 V from a 1 nm cap, of which an unknown share reached the interface (Van Elshocht et al., Journal of Vacuum Science and Technology B 27, 209, 2009).", "limits": "There is no silicon channel, gate metal or fixed charge, and the layer was put at the interface by hand. The potentials have no explicit long-range electrostatics. PET-MAD's energies favour large dipoles more than r²SCAN's do, so it probably exaggerates differences between layers. The slab's free faces can set its gap. The melt's height is fixed by an assumed volume for each oxide, which the added thickness mostly repeats.", "note": "This is one small glass. Its step scatters from glass to glass by 0.6 to 1.2 V, depending on the layer, so only the mean of many is a prediction. A state's shares are as our DFT code divides it among the atoms, and another division would give other shares.", "caution": "Some of these results are doubtful; see the notes after them.", "zero_of_the_shifts": "The blank only adds HfO₂ to HfO₂, which should shift nothing, yet its vacuum step lies 0.26 ± 0.05 V from that of the stack with no layer, for an unknown cause. So the zero of these shifts is unsure by about that much, and those from the blank were mostly more negative than the measured ones.", "threshold_shift_of_all_cells_V": {"mean": -0.479, "standard_error": 0.073, "cells": 128, "mean_from_the_stack_with_no_layer": -0.215}, "r2SCAN": {"vacuum_step_hafnia_less_silica_eV": -1.919, "slab_gap_eV": 4.023, "highest_filled_state_shares": {"O": 0.96, "Si": 0.02, "Hf": 0.01, "Dy": 0.01, "La": 0.01}, "lowest_empty_state_shares": {"O": 0.39, "Si": 0.0, "Hf": 0.61, "Dy": 0.0, "La": 0.0}, "threshold_shift_V": 0.523, "largest_force_left_eV_per_angstrom": 0.102, "dopants": {"Dy": {"effective_coordination_number": 4.91, "oxygen_bond_angstrom": 2.233, "share_of_its_oxygens_on_Si": 0.67, "share_of_its_oxygens_on_Hf": 0.39}, "La": {"effective_coordination_number": 5.18, "oxygen_bond_angstrom": 2.415, "share_of_its_oxygens_on_Si": 0.58, "share_of_its_oxygens_on_Hf": 0.58}}, "Si_O_Si_bridges": 38, "oxygens_on_one_Si": 20, "O_O_bonds": 0}, "structure_from_the_learned_potentials": {"cell_angstrom": [10.5, 10.5, 29.0], "elements": "O O Si O Si O O O O O Si Si O O O O O O O Si O O Si O O O O O Si O O O O Si O Si O Si O O Si O O O Si O O O Si O Si Si Si Si Si O O O O O O O O O Si Si Si Si O Si O Si O O O Hf O O O O O O O Hf Hf O O O O O Hf Hf O O O O O O Hf Hf O O Hf O Hf O O Hf Hf O Hf Hf O O Hf O Hf O O Hf O O O O O O Hf O Hf O O Hf O O O Hf O Hf Hf O O Hf Hf O O O Dy Dy O Dy La O O O O O O La O La Dy O O La", "tags": "11101100100001111100010011001010101110101001101101000000001100000111111121221212111222211121221111211111122112211222122221212222112211121122211211111111111111111111", "positions_angstrom": [[1.934, 4.042, 11.652], [10.288, 4.265, 9.409], [1.256, 0.693, 9.214], [2.556, 7.418, 8.641], [6.427, 3.433, 14.064], [8.628, 8.325, 17.529], [2.048, 0.667, 7.814], [3.734, 3.728, 5.88], [1.338, 9.647, 9.705], [0.396, 8.59, 7.597], [4.088, 7.032, 8.291], [5.14, 9.681, 6.762], [4.251, 5.845, 7.203], [5.804, 8.122, 17.861], [10.496, 0.49, 12.6], [3.053, 6.404, 11.76], [0.281, 7.414, 10.049], [8.958, 6.673, 11.832], [7.866, 5.01, 7.492], [4.957, 4.532, 6.565], [5.914, 10.472, 7.963], [10.368, 1.364, 8.708], [1.022, 4.642, 8.454], [4.654, 8.32, 7.501], [5.722, 1.934, 11.086], [8.29, 10.442, 8.99], [7.579, 8.41, 7.792], [7.849, 2.363, 8.231], [0.323, 6.938, 14.028], [9.134, 9.117, 5.72], [7.642, 2.773, 14.854], [1.551, 3.405, 7.542], [7.018, 4.088, 9.947], [1.189, 8.236, 8.945], [7.873, 0.356, 12.908], [9.983, 7.838, 11.415], [4.837, 8.839, 11.978], [7.139, 3.821, 8.311], [6.522, 8.936, 10.179], [9.204, 5.132, 5.348], [2.996, 5.026, 10.912], [6.347, 9.361, 5.686], [3.873, 10.435, 6.089], [2.358, 5.036, 9.382], [9.067, 0.262, 11.83], [7.524, 7.031, 5.605], [2.519, 9.987, 12.473], [2.058, 1.819, 13.33], [2.306, 0.413, 6.23], [1.658, 1.368, 10.657], [7.704, 5.474, 5.943], [7.001, 9.549, 8.787], [0.225, 5.644, 5.736], [2.143, 3.384, 6.001], [7.676, 8.526, 6.167], [5.615, 3.677, 7.782], [6.231, 4.824, 5.536], [2.024, 1.841, 5.497], [4.887, 6.961, 9.693], [8.868, 1.57, 10.788], [0.423, 7.21, 5.28], [0.58, 5.734, 7.33], [1.295, 9.807, 5.565], [1.266, 4.502, 5.172], [0.193, 8.676, 6.005], [5.576, 7.81, 10.934], [5.896, 3.526, 11.09], [8.829, 1.419, 9.134], [9.229, 9.272, 11.214], [8.366, 9.332, 16.212], [5.241, 2.349, 13.808], [1.597, 0.737, 12.193], [9.101, 6.947, 21.994], [4.631, 10.393, 14.762], [7.352, 9.7, 23.767], [5.604, 8.411, 23.388], [3.908, 0.375, 20.219], [2.106, 4.427, 21.804], [10.053, 3.015, 13.232], [3.856, 2.017, 23.826], [4.058, 2.685, 16.855], [9.535, 7.013, 14.996], [9.649, 9.878, 15.486], [9.108, 3.168, 23.392], [0.353, 0.583, 22.293], [5.61, 4.419, 21.807], [0.357, 2.017, 23.821], [5.279, 0.123, 18.021], [9.209, 0.276, 18.202], [8.707, 2.728, 18.667], [9.102, 8.412, 23.386], [9.181, 9.41, 19.654], [3.849, 9.701, 23.762], [7.353, 7.259, 23.814], [3.549, 3.342, 19.561], [5.788, 5.43, 18.011], [3.909, 5.715, 20.205], [9.037, 5.728, 18.088], [7.353, 5.828, 22.287], [5.471, 9.138, 16.069], [7.312, 0.246, 20.012], [7.29, 0.066, 16.552], [5.399, 9.277, 19.611], [2.112, 0.71, 18.26], [2.075, 9.697, 19.712], [3.851, 7.261, 23.813], [3.854, 4.456, 23.759], [2.128, 4.842, 19.593], [0.201, 1.686, 18.196], [0.349, 9.702, 23.758], [3.852, 5.83, 22.287], [5.412, 4.409, 19.686], [7.355, 5.357, 20.086], [7.358, 2.015, 23.828], [3.854, 0.583, 22.3], [0.355, 4.458, 23.755], [1.379, 3.796, 13.474], [5.607, 9.67, 21.809], [2.104, 6.95, 21.99], [5.608, 3.165, 23.394], [2.106, 1.697, 22.005], [3.6, 8.47, 19.441], [5.603, 6.943, 21.997], [0.471, 8.524, 19.105], [2.101, 9.673, 21.804], [9.106, 4.422, 21.804], [2.106, 3.169, 23.39], [5.607, 1.694, 22.012], [3.982, 1.698, 18.53], [0.646, 3.395, 19.186], [9.104, 1.698, 22.008], [7.355, 0.58, 22.301], [0.346, 5.712, 20.185], [0.278, 0.358, 20.202], [2.799, 4.015, 14.829], [2.102, 8.413, 23.383], [5.929, 2.563, 18.987], [7.321, 1.25, 18.3], [0.353, 5.832, 22.282], [7.358, 4.456, 23.762], [9.098, 9.673, 21.807], [9.309, 4.439, 19.606], [7.29, 6.794, 18.435], [0.354, 7.262, 23.809], [4.49, 4.307, 10.924], [0.303, 5.471, 13.376], [3.532, 1.845, 15.004], [9.37, 1.494, 14.664], [1.664, 7.198, 14.927], [3.086, 8.041, 13.17], [4.029, 5.411, 16.181], [0.217, 2.079, 16.325], [6.828, 3.922, 12.469], [4.594, 7.592, 15.152], [5.965, 4.84, 14.753], [2.154, 5.683, 17.794], [0.499, 7.972, 12.735], [7.303, 6.608, 13.792], [6.287, 6.75, 11.877], [9.341, 4.34, 11.407], [5.654, 0.413, 12.597], [7.23, 8.492, 15.295], [7.415, 8.17, 19.891], [0.335, 7.079, 17.14]]}, "structure_after_r2SCAN": {"cell_angstrom": [10.5, 10.5, 29.0], "elements": "O O Si O Si O O O O O Si Si O O O O O O O Si O O Si O O O O O Si O O O O Si O Si O Si O O Si O O O Si O O O Si O Si Si Si Si Si O O O O O O O O O Si Si Si Si O Si O Si O O O Hf O O O O O O O Hf Hf O O O O O Hf Hf O O O O O O Hf Hf O O Hf O Hf O O Hf Hf O Hf Hf O O Hf O Hf O O Hf O O O O O O Hf O Hf O O Hf O O O Hf O Hf Hf O O Hf Hf O O O Dy Dy O Dy La O O O O O O La O La Dy O O La", "tags": "11101100100001111100010011001010101110101001101101000000001100000111111121221212111222211121221111211111122112211222122221212222112211121122211211111111111111111111", "positions_angstrom": [[1.897, 4.039, 11.642], [10.266, 4.232, 9.358], [1.239, 0.687, 9.197], [2.556, 7.418, 8.641], [6.296, 3.456, 13.967], [8.484, 8.484, 17.371], [2.048, 0.667, 7.814], [3.734, 3.728, 5.88], [1.352, 9.646, 9.707], [0.396, 8.59, 7.597], [4.088, 7.032, 8.291], [5.14, 9.681, 6.762], [4.251, 5.845, 7.203], [5.644, 8.272, 17.644], [10.369, 0.51, 12.547], [2.99, 6.422, 11.736], [0.246, 7.412, 10.01], [8.859, 6.735, 11.75], [7.866, 5.01, 7.492], [4.957, 4.532, 6.565], [5.914, 10.472, 7.963], [10.358, 1.336, 8.658], [1.022, 4.642, 8.454], [4.654, 8.32, 7.501], [5.708, 1.979, 10.922], [8.292, 10.44, 8.95], [7.579, 8.41, 7.792], [7.849, 2.363, 8.231], [0.262, 6.996, 13.91], [9.134, 9.117, 5.72], [7.437, 2.763, 14.844], [1.551, 3.405, 7.542], [6.994, 4.152, 9.922], [1.189, 8.236, 8.945], [7.741, 0.367, 12.786], [9.908, 7.874, 11.333], [4.675, 8.919, 11.792], [7.139, 3.821, 8.311], [6.525, 8.961, 10.187], [9.204, 5.132, 5.348], [2.95, 5.035, 10.912], [6.347, 9.361, 5.686], [3.873, 10.435, 6.089], [2.334, 5.049, 9.381], [8.968, 0.276, 11.745], [7.524, 7.031, 5.605], [2.436, 10.074, 12.485], [1.829, 1.864, 13.312], [2.306, 0.413, 6.23], [1.588, 1.393, 10.636], [7.704, 5.474, 5.943], [7.001, 9.549, 8.787], [0.225, 5.644, 5.736], [2.143, 3.384, 6.001], [7.676, 8.526, 6.167], [5.615, 3.677, 7.782], [6.231, 4.824, 5.536], [2.024, 1.841, 5.497], [4.904, 6.949, 9.671], [8.818, 1.595, 10.731], [0.423, 7.21, 5.28], [0.58, 5.734, 7.33], [1.295, 9.807, 5.565], [1.266, 4.502, 5.172], [0.193, 8.676, 6.005], [5.518, 7.858, 10.889], [5.855, 3.565, 11.029], [8.828, 1.413, 9.094], [9.179, 9.308, 11.104], [8.268, 9.422, 16.0], [5.097, 2.424, 13.592], [1.464, 0.77, 12.163], [8.925, 7.124, 21.704], [4.567, 10.482, 14.534], [7.176, 9.877, 23.477], [5.428, 8.588, 23.098], [3.75, 0.551, 19.944], [1.93, 4.604, 21.514], [9.848, 3.088, 13.119], [3.68, 2.194, 23.536], [4.0, 2.819, 16.603], [9.474, 7.091, 14.883], [9.576, 9.927, 15.297], [8.932, 3.346, 23.102], [0.177, 0.76, 22.003], [5.434, 4.596, 21.517], [0.181, 2.194, 23.531], [5.142, 0.283, 17.726], [9.04, 0.455, 17.917], [8.546, 2.89, 18.395], [8.926, 8.589, 23.096], [8.992, 9.59, 19.368], [3.673, 9.878, 23.472], [7.177, 7.437, 23.524], [3.38, 3.505, 19.274], [5.63, 5.586, 17.75], [3.735, 5.878, 19.926], [8.84, 5.858, 17.81], [7.177, 6.005, 21.998], [5.387, 9.257, 15.842], [7.145, 0.423, 19.7], [7.178, 0.154, 16.272], [5.246, 9.453, 19.337], [1.964, 0.887, 17.979], [1.912, 9.887, 19.428], [3.675, 7.439, 23.524], [3.678, 4.634, 23.469], [1.956, 4.982, 19.333], [0.041, 1.854, 17.956], [0.173, 9.88, 23.468], [3.676, 6.008, 21.998], [5.238, 4.566, 19.404], [7.181, 5.53, 19.827], [7.182, 2.192, 23.538], [3.678, 0.76, 22.01], [0.179, 4.635, 23.465], [1.206, 3.83, 13.415], [5.431, 9.847, 21.519], [1.928, 7.127, 21.7], [5.432, 3.343, 23.104], [1.93, 1.875, 21.715], [3.43, 8.667, 19.147], [5.427, 7.121, 21.707], [0.311, 8.721, 18.868], [1.925, 9.85, 21.514], [8.93, 4.6, 21.514], [1.93, 3.346, 23.1], [5.431, 1.871, 21.722], [3.842, 1.861, 18.264], [0.465, 3.56, 18.942], [8.928, 1.875, 21.718], [7.179, 0.758, 22.011], [0.17, 5.892, 19.886], [0.11, 0.56, 19.917], [2.666, 4.072, 14.691], [1.926, 8.591, 23.093], [5.773, 2.713, 18.757], [7.157, 1.435, 17.978], [0.177, 6.01, 21.992], [7.182, 4.633, 23.472], [8.922, 9.85, 21.517], [9.135, 4.593, 19.325], [7.121, 6.945, 18.213], [0.178, 7.439, 23.52], [4.455, 4.35, 10.912], [0.2, 5.538, 13.257], [3.433, 1.888, 14.806], [9.205, 1.555, 14.519], [1.594, 7.234, 14.825], [3.036, 8.106, 13.079], [3.857, 5.546, 15.926], [0.077, 2.247, 16.091], [6.785, 3.945, 12.408], [4.485, 7.708, 14.946], [5.836, 4.867, 14.637], [1.998, 5.793, 17.542], [0.432, 8.038, 12.639], [7.282, 6.573, 13.732], [6.171, 6.843, 11.914], [9.24, 4.401, 11.295], [5.538, 0.45, 12.403], [7.148, 8.526, 15.127], [7.232, 8.333, 19.67], [0.206, 7.195, 16.987]]}, "notes_on_the_results": {"known_limit": "Where our DFT code holds a lanthanide's 4f shell in the core, it uses pslibrary's PAW files with an added f projector. That projector was set by agreement with VASP, so a repeat in VASP isn't wholly independent. "}, "run_times": ["melt and quench of 2 cells with the learned potential PET-MAD, 64 runs (164 atoms): 2,774 to 5,912 s each on 4 vCPUs (AMD EPYC, Intel Xeon).", "r²SCAN relaxation in our DFT code, 128 runs (164 atoms): 111 to 2,070 s each on 16 vCPUs (AMD EPYC, Intel Xeon).", "HSE06 single point in our DFT code, 4 runs (164 atoms): 469 to 1,177 s each on 16 vCPUs (AMD EPYC, Intel Xeon)."]}